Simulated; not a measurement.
{"formula": "CsPaCl5", "space_group": "C2/c", "property": "altermagnetism and spin splitting", "method": {"name": "r²SCAN+rVV10", "program": "dft", "known_error": "Its classing of a given order agreed with a second analysis for all 137 antiferromagnets in our tests, and r²SCAN overstated the largest splitting by 40% in the one metal that we set against photoemission (Yang et al., arXiv:2405.12575)."}, "notes": ["These values belong to the calculated collinear order, which may well not be the real one, and another order would have others.", "In the calculated order, spins are opposed in all of the Pa–Pa pairs at 5.59 Å and in none at 7.09 Å. The real crystal's pattern can be another.", "The splittings leave out spin–orbit coupling, and are between each band and the same band of the other spin at its k-point. A mean splitting is over a mesh of 251 k-points that is skewed to keep off the planes where symmetry allows no splitting. Bands are paired in order of energy, which understates a splitting where they cross.", "The remaining notes are on the crystal's structure and ground state.", "Few compounds of Pa have been made, so a missing competing phase is likelier than usual.", "A partly filled 5f shell has several states in r²SCAN, and a calculation can end in one that is up to 0.1 eV per atom above the lowest, with another gap and another ranking of the magnetic orders.", "The moments on protactinium are the spins alone, without the orbital moment, which opposes the spin and is usually as large or larger. The real moments on protactinium, and their order, may be quite different, or they may vanish.", "r²SCAN puts the filled 5f levels of protactinium too high and the empty ones too low, so the real gap may be much wider than r²SCAN's, as it was by 1.5 to 2 eV in our tests of three dioxides.", "With spin–orbit coupling a gap in r²SCAN+rVV10 is usually too narrow, so it needn't be nearer the real one than the gap without.", "r²SCAN+rVV10 can choose the wrong magnetic order, or give one to a crystal that really has none."], "caution": "Some of these results are doubtful; see the notes after them.", "values": {"is_altermagnet": true, "largest_spin_moment_within_a_sphere_μB": 0.91, "wave_type": "d", "mean_splitting_in_the_top_1_eV_of_filled_states_eV": 0.002, "mean_splitting_in_the_bottom_1_eV_of_empty_states_eV": 0.005, "largest_splitting_in_those_filled_states_eV": 0.004, "is_clearly_below_other_sorts_of_order": false, "best_other_order_less_best_altermagnet_meV_per_magnetic_atom": 0.0}, "structure": {"cell": {"a": 12.01, "b": 7.523, "c": 11.185, "beta": 115.84}, "sites": [["Cs", "4e", 0, 0.503, 0.25], ["Pa", "4a", 0, 0, 0], ["Cl", "4e", 0, 0.0191, 0.25], ["Cl", "8f", 0.1376, 0.2839, 0.0576], ["Cl", "8f", 0.1865, 0.213, 0.6059]], "relaxed_in": "r²SCAN+rVV10", "starting_structure": "a calculated one from the Alexandria database"}, "ground_state": {"method": "r²SCAN+rVV10", "program": "dft", "energy_above_hull_meV_per_atom": 69, "magnetic_order": "antiferromagnetic", "kind_of_order_is_decided_in_this_method": false}, "notes_on_the_results": {"notes": ["It is an altermagnet, of d-wave type. No translation or inversion takes one spin's atoms to the other's, but a twofold rotation does. So the two spins' bands are split, with a sign that changes across two surfaces through Γ. Of the orders that were searched, the best that isn't an altermagnet lies within 0.5 meV per Pa of it, which is too close to rank. That compares the best order of each sort on the structure and k-points of the search's rougher runs, and so leaves out what each gains by relaxing. An order that alternates from cell to cell is no altermagnet. For each of the 5 distinct ways to double the cell, the one that is most like this order was also run, with no atom moved from this order's own relaxed structure. The lowest of those, which alternates across the (110) planes, lies within 0.5 meV per Pa of it, which is too close to rank. The energy that is given for the best other order counts the lowest of the doubled cells too.", "The remaining notes are on the crystal's structure and ground state.", "The crystal's relaxation moved far from the starting structure.", "The magnetic order is undecided, since the lowest states are too close to rank with confidence.", "The gap depends on the order: in r²SCAN+rVV10 and on the same k-points, another state, with a net moment of 1.0 μB per formula unit, has a gap that is 0.14 eV narrower."]}, "run_times": {"this_property": ["r²SCAN+rVV10 single point with band energies (14 atoms, 84 k-points, bands at 125 k-points, spin-polarised): 63 s on 16 vCPUs (Intel Xeon).", "r²SCAN+rVV10 single point, 6 runs (spin-polarised): from 19 s to 61 s (both of those: 28 atoms, 32 k-points) on 16 vCPUs, summing to 3.9 min.", "Together these used 79 vCPU-minutes."]}}